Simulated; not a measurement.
{"material": "amorphous SiO₂/largely crystalline HfO₂ with an oxide layer of 75% Sn and 25% Mg", "family": "dipole layers between amorphous silica and largely crystalline hafnia", "design": {"dopant": "Sn", "codopant": "Mg", "share": 25}, "added_cations_1e14_per_cm2": {"Mg": 1.81, "Sn": 5.44}, "method": "Learned potentials made this structure. NEP89 quenched the two films, and PET-MAD relaxed them, and then, with every mass set to 25 u, melted the middle of the stack at 5000 K, held it at 3200 K for 4.5 ps, cooled it to 1400 K in 9 ps and then to 100 K, and relaxed it. r²SCAN at 500 eV (PAW, Γ point, dipole correction) then relaxed it for up to 12 steps, towards 0.12 eV/Å. Atoms tagged 0 stayed where the potentials put them, and those tagged 2 moved as one body. The undoped stacks' and crystalline oxides' values were calculated beforehand in the DFT code, with the same PAW files. A threshold shift is the vacuum step of a blank, which is the same stack with a layer of HfO₂, less this stack's.", "check_against_measurements": "This method missed its check: for six elements, differences between mean shifts were 0.32 V off, where 0.25 was allowed and predicting no change gives 0.44. That supports a large change's direction, and not its size. The other quantities are unchecked. No measured shift was compared for Sn.", "limits": "There is no silicon channel, gate metal or fixed charge, and the layer was put at the interface by hand. The potentials have no explicit long-range electrostatics. PET-MAD's energies favour large dipoles more than r²SCAN's do, so it probably exaggerates differences between layers. The slab's free faces can set its gap. The melt's height is fixed by an assumed volume for each oxide, which the added thickness mostly repeats.", "note": "This is one small glass. Its step scatters from glass to glass by 0.6 to 1.2 V, depending on the layer, so only the mean of many is a prediction. A state's shares are as the DFT code divides it among the atoms, and another division would give other shares.", "zero_of_the_shifts": "The blank only adds HfO₂ to HfO₂, which should shift nothing, yet its vacuum step lies 0.26 ± 0.05 V from that of the stack with no layer, for an unknown cause. So the zero of these shifts is unsure by about that much, and those from the blank were mostly more negative than the measured ones. This layer's mean shift is negative from the blank and positive from the stack with no layer, so the calculation doesn't show which way it moves a threshold.", "threshold_shift_of_all_cells_V": {"mean": -0.098, "standard_error": 0.077, "cells": 116, "mean_from_the_stack_with_no_layer": 0.179}, "r2SCAN": {"vacuum_step_hafnia_less_silica_eV": -1.091, "slab_gap_eV": 3.28, "highest_filled_state_shares": {"O": 0.94, "Si": 0.0, "Hf": 0.04, "Sn": 0.0, "Mg": 0.01}, "lowest_empty_state_shares": {"O": 0.61, "Si": 0.06, "Hf": 0.03, "Sn": 0.29, "Mg": 0.01}, "threshold_shift_V": -0.836, "largest_force_left_eV_per_angstrom": 0.095, "dopants": {"Mg": {"effective_coordination_number": 4.83, "oxygen_bond_angstrom": 2.05, "share_of_its_oxygens_on_Si": 0.4, "share_of_its_oxygens_on_Hf": 0.7}, "Sn": {"effective_coordination_number": 4.92, "oxygen_bond_angstrom": 2.016, "share_of_its_oxygens_on_Si": 0.39, "share_of_its_oxygens_on_Hf": 0.61}}, "Si_O_Si_bridges": 40, "oxygens_on_one_Si": 16, "O_O_bonds": 0}, "structure_from_the_learned_potentials": {"cell_angstrom": [10.5, 10.5, 29.0], "elements": "O O O O Si O O Si Si Si O O Si O O O O Si Si O O O O O Si Si O Si O O O O O Si Si Si O Si Si Si Si O O O O O O Si O O O O O O O O O O Si Si Si O O Si O O Si O O O Si O O O O O Hf O O Hf O O O O Hf O O O O O O O Hf O Hf O Hf O O Hf O O Hf Hf Hf Hf O Hf Hf O O Hf O O Hf O O O O O O Hf Hf O Hf O O O O O Hf Hf Hf O O Hf O Hf O O Hf O O O Sn Sn Sn O Sn Sn O O Mg O O Sn O O O O O O O O Mg O", "tags": "1011010000011000100100010110010101111111100011011001010111101110100100012111122221221221111122111222111211122112121221212111211212122222122112221111111111111111111111", "positions_angstrom": [[1.134, 7.502, 12.101], [8.428, 9.501, 7.408], [1.328, 2.42, 9.525], [2.392, 5.684, 14.321], [6.46, 1.243, 5.931], [7.979, 10.004, 14.574], [7.334, 5.438, 5.648], [0.918, 10.482, 6.445], [5.293, 10.36, 8.176], [8.407, 6.592, 6.107], [3.147, 2.494, 6.014], [4.243, 1.458, 15.408], [7.481, 7.895, 11.258], [2.041, 4.934, 5.984], [6.105, 4.55, 7.898], [6.341, 0.931, 7.524], [4.798, 10.025, 9.69], [0.314, 2.493, 8.258], [7.405, 8.448, 8.103], [2.871, 8.112, 8.819], [0.814, 1.424, 7.168], [8.409, 8.034, 5.276], [5.873, 8.886, 7.715], [4.752, 5.5, 9.793], [0.693, 5.272, 6.852], [7.087, 8.708, 14.192], [5.162, 1.138, 12.151], [3.574, 0.929, 6.06], [9.287, 2.164, 8.651], [5.186, 2.863, 9.917], [3.861, 0.274, 7.535], [7.825, 7.365, 14.62], [2.281, 0.068, 5.547], [1.3, 7.9, 8.444], [4.272, 7.959, 14.98], [3.886, 5.37, 13.811], [6.908, 1.856, 15.183], [10.493, 7.088, 11.062], [8.84, 1.996, 10.239], [8.283, 1.073, 15.03], [3.554, 8.986, 10.037], [7.872, 6.982, 7.599], [10.147, 10.115, 5.497], [5.003, 0.852, 5.261], [7.193, 8.98, 12.493], [0.247, 7.901, 9.679], [0.218, 3.897, 7.517], [5.99, 2.225, 11.233], [2.324, 9.851, 10.612], [9.927, 5.966, 6.081], [1.153, 6.205, 8.08], [6.451, 6.671, 11.428], [7.592, 0.254, 5.271], [4.181, 7.85, 11.016], [3.555, 4.084, 8.025], [7.32, 1.488, 10.528], [4.108, 5.464, 12.222], [6.323, 3.292, 12.416], [9.872, 4.311, 11.97], [6.264, 4.364, 6.266], [4.861, 6.374, 11.123], [9.837, 0.838, 10.962], [10.437, 5.482, 10.968], [4.898, 4.13, 8.939], [8.949, 3.425, 10.964], [6.743, 2.852, 5.817], [3.355, 4.049, 6.399], [0.495, 3.316, 12.543], [0.94, 9.397, 7.649], [4.732, 4.597, 5.711], [8.635, 9.6, 5.798], [7.46, 8.505, 9.748], [4.545, 9.629, 21.923], [5.895, 7.961, 19.915], [9.138, 4.995, 13.241], [5.881, 0.888, 19.933], [6.965, 2.71, 19.608], [7.314, 0.883, 23.683], [2.016, 9.627, 21.717], [0.774, 2.629, 23.305], [7.314, 7.885, 23.695], [0.287, 7.265, 15.119], [7.314, 4.378, 23.689], [4.87, 4.383, 23.732], [9.044, 5.812, 15.0], [4.87, 7.877, 23.734], [4.549, 2.631, 21.918], [5.939, 4.427, 19.933], [3.158, 9.655, 18.304], [8.42, 4.446, 19.944], [3.064, 4.472, 19.984], [0.602, 7.955, 20.084], [6.019, 2.63, 23.312], [9.792, 9.629, 21.926], [1.722, 6.055, 16.19], [3.607, 7.636, 16.454], [4.487, 0.872, 18.469], [4.872, 0.882, 23.734], [7.265, 6.138, 21.734], [6.017, 9.629, 23.315], [5.452, 2.647, 18.146], [3.178, 7.522, 19.838], [9.72, 7.99, 18.585], [0.769, 6.13, 23.308], [1.86, 2.743, 19.573], [1.679, 9.786, 19.573], [8.425, 0.781, 20.049], [3.431, 7.88, 22.203], [6.013, 6.13, 23.315], [0.622, 4.294, 19.062], [5.632, 9.708, 17.996], [8.678, 7.881, 22.216], [8.582, 6.339, 18.156], [7.264, 9.631, 21.73], [6.966, 6.153, 19.609], [4.548, 6.132, 21.915], [10.126, 4.383, 23.736], [5.603, 8.897, 14.822], [2.067, 7.883, 23.681], [3.129, 0.958, 20.106], [9.794, 6.133, 21.922], [9.276, 4.429, 17.872], [7.004, 9.646, 19.631], [0.99, 6.842, 17.919], [3.434, 4.381, 22.2], [8.109, 4.657, 16.228], [4.242, 3.866, 14.392], [2.021, 2.632, 21.717], [8.504, 2.57, 18.185], [2.067, 4.377, 23.674], [1.689, 6.138, 19.683], [3.436, 0.88, 22.2], [8.682, 4.382, 22.215], [10.127, 0.881, 23.734], [9.796, 2.633, 21.922], [0.772, 9.627, 23.307], [3.091, 4.728, 16.981], [8.684, 0.881, 22.212], [2.067, 0.878, 23.671], [8.345, 9.499, 18.089], [0.612, 1.785, 13.817], [2.018, 6.136, 21.721], [10.125, 7.878, 23.739], [7.269, 2.636, 21.728], [3.142, 2.948, 16.038], [4.501, 8.008, 18.321], [1.183, 8.436, 13.79], [0.332, 9.64, 18.054], [5.41, 2.17, 13.91], [9.468, 0.736, 18.196], [0.227, 10.106, 13.494], [9.396, 1.046, 16.193], [4.57, 4.478, 18.489], [2.852, 2.18, 17.911], [1.363, 2.525, 15.41], [1.435, 1.044, 10.904], [9.048, 1.578, 13.666], [3.083, 8.655, 14.129], [2.152, 1.331, 12.655], [8.407, 7.926, 20.141], [0.086, 4.944, 16.275], [0.589, 1.173, 19.428], [9.044, 7.623, 11.604], [5.457, 6.233, 18.15], [8.949, 10.344, 12.61], [4.836, 6.535, 14.417]]}, "structure_after_r2SCAN": {"cell_angstrom": [10.5, 10.5, 29.0], "elements": "O O O O Si O O Si Si Si O O Si O O O O Si Si O O O O O Si Si O Si O O O O O Si Si Si O Si Si Si Si O O O O O O Si O O O O O O O O O O Si Si Si O O Si O O Si O O O Si O O O O O Hf O O Hf O O O O Hf O O O O O O O Hf O Hf O Hf O O Hf O O Hf Hf Hf Hf O Hf Hf O O Hf O O Hf O O O O O O Hf Hf O Hf O O O O O Hf Hf Hf O O Hf O Hf O O Hf O O O Sn Sn Sn O Sn Sn O O Mg O O Sn O O O O O O O O Mg O", "tags": "1011010000011000100100010110010101111111100011011001010111101110100100012111122221221221111122111222111211122112121221212111211212122222122112221111111111111111111111", "positions_angstrom": [[1.154, 7.588, 11.932], [8.428, 9.501, 7.408], [1.347, 2.438, 9.507], [2.398, 6.041, 14.185], [6.46, 1.243, 5.931], [7.982, 10.354, 14.441], [7.334, 5.438, 5.648], [0.918, 10.482, 6.445], [5.293, 10.36, 8.176], [8.407, 6.592, 6.107], [3.147, 2.494, 6.014], [4.216, 1.919, 15.539], [7.492, 8.025, 11.242], [2.041, 4.934, 5.984], [6.105, 4.55, 7.898], [6.341, 0.931, 7.524], [4.783, 10.081, 9.693], [0.314, 2.493, 8.258], [7.405, 8.448, 8.103], [2.818, 8.171, 8.872], [0.814, 1.424, 7.168], [8.409, 8.034, 5.276], [5.873, 8.886, 7.715], [4.803, 5.541, 9.752], [0.693, 5.272, 6.852], [7.075, 9.059, 14.069], [5.206, 1.285, 12.29], [3.574, 0.929, 6.06], [9.287, 2.164, 8.651], [5.17, 2.884, 9.941], [3.861, 0.274, 7.535], [7.803, 7.719, 14.491], [2.281, 0.068, 5.547], [1.275, 7.915, 8.425], [4.248, 8.378, 14.75], [3.897, 5.712, 13.722], [6.919, 2.179, 15.16], [10.447, 7.176, 10.968], [8.815, 2.097, 10.218], [8.291, 1.434, 14.877], [3.523, 9.064, 10.061], [7.872, 6.982, 7.599], [10.147, 10.115, 5.497], [5.003, 0.852, 5.261], [7.206, 9.215, 12.373], [0.139, 7.968, 9.575], [0.218, 3.897, 7.517], [5.988, 2.333, 11.285], [2.326, 9.948, 10.705], [9.927, 5.966, 6.081], [1.153, 6.205, 8.08], [6.466, 6.8, 11.414], [7.592, 0.254, 5.271], [4.192, 7.922, 10.989], [3.555, 4.084, 8.025], [7.32, 1.564, 10.61], [4.131, 5.576, 12.153], [6.287, 3.485, 12.394], [9.832, 4.449, 11.838], [6.264, 4.364, 6.266], [4.898, 6.46, 11.052], [9.84, 0.977, 10.92], [10.404, 5.582, 10.81], [4.898, 4.13, 8.939], [8.875, 3.565, 10.863], [6.743, 2.852, 5.817], [3.355, 4.049, 6.399], [0.474, 3.453, 12.364], [0.94, 9.397, 7.649], [4.732, 4.597, 5.711], [8.635, 9.6, 5.798], [7.484, 8.583, 9.724], [4.475, 10.302, 21.672], [5.815, 8.626, 19.67], [9.152, 5.181, 13.108], [5.825, 1.544, 19.615], [6.888, 3.36, 19.353], [7.244, 1.556, 23.432], [1.946, 10.301, 21.466], [0.704, 3.303, 23.055], [7.243, 8.558, 23.444], [0.283, 7.7, 14.834], [7.243, 5.051, 23.438], [4.8, 5.057, 23.481], [9.063, 6.189, 14.776], [4.8, 8.551, 23.483], [4.479, 3.305, 21.667], [5.897, 5.105, 19.683], [3.109, 10.299, 17.992], [8.358, 5.081, 19.701], [3.011, 5.135, 19.755], [0.524, 8.583, 19.853], [5.948, 3.303, 23.061], [9.722, 10.302, 21.675], [1.679, 6.607, 15.999], [3.515, 8.161, 16.204], [4.44, 1.52, 18.122], [4.801, 1.555, 23.483], [7.194, 6.811, 21.483], [5.947, 10.302, 23.064], [5.364, 3.34, 17.897], [3.089, 8.23, 19.572], [9.668, 8.629, 18.348], [0.698, 6.803, 23.057], [1.8, 3.392, 19.37], [1.678, 10.415, 19.323], [8.361, 1.438, 19.812], [3.36, 8.553, 21.952], [5.943, 6.804, 23.064], [0.566, 4.949, 18.874], [5.595, 10.334, 17.716], [8.607, 8.555, 21.966], [8.539, 6.967, 17.924], [7.193, 10.304, 21.479], [6.912, 6.829, 19.36], [4.477, 6.805, 21.664], [10.056, 5.057, 23.486], [5.589, 9.302, 14.659], [1.997, 8.556, 23.43], [3.088, 1.583, 19.846], [9.723, 6.806, 21.671], [9.231, 5.039, 17.702], [6.939, 10.304, 19.376], [0.932, 7.476, 17.674], [3.363, 5.054, 21.949], [8.077, 5.16, 16.043], [4.309, 4.259, 14.39], [1.95, 3.306, 21.466], [8.459, 3.167, 17.937], [1.997, 5.05, 23.423], [1.628, 6.795, 19.454], [3.365, 1.553, 21.95], [8.611, 5.055, 21.964], [10.056, 1.554, 23.484], [9.726, 3.307, 21.672], [0.702, 10.301, 23.056], [3.029, 5.316, 16.831], [8.614, 1.554, 21.961], [1.996, 1.551, 23.42], [8.298, 10.158, 17.842], [0.577, 2.062, 13.776], [1.947, 6.81, 21.47], [10.054, 8.551, 23.488], [7.199, 3.309, 21.477], [3.084, 3.519, 15.909], [4.445, 8.67, 18.056], [1.233, 8.755, 13.459], [0.299, 10.277, 17.848], [5.383, 2.47, 13.957], [9.444, 1.366, 17.998], [0.208, 10.389, 13.268], [9.493, 1.529, 15.952], [4.524, 5.162, 18.264], [2.734, 2.773, 17.718], [1.352, 3.069, 15.202], [1.425, 1.158, 10.967], [9.005, 1.9, 13.484], [3.117, 9.036, 13.8], [2.18, 1.569, 12.685], [8.333, 8.592, 19.881], [0.065, 5.461, 16.117], [0.54, 1.819, 19.215], [9.038, 7.705, 11.607], [5.411, 6.912, 17.892], [8.877, 10.637, 12.493], [4.82, 6.94, 14.239]]}, "run_times": ["melt and quench of 2 cells with the learned potential PET-MAD, 64 runs (166 atoms): 2,126 to 6,181 s each on 4 vCPUs (AMD EPYC, Intel Xeon).", "r²SCAN relaxation, 127 runs (166 atoms): 137 to 1,280 s each on 16 vCPUs (AMD EPYC, Intel Xeon).", "HSE06 single point, 4 runs (166 atoms): 487 to 764 s each on 16 vCPUs (AMD EPYC, Intel Xeon)."]}